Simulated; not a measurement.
{"formula": "Hf2TiRu", "space_group": "P4/mmm", "property": "relaxed structure and formation energy", "method": {"name": "r²SCAN", "program": "our DFT code", "known_error": "On alloys and other crystals with few anions or none in our tests, it missed measured formation enthalpies by 0.05 eV per atom and volumes by 1.5% on average. Its competing phases and elements may have used any of our builds. Put on one zero, their energies agreed within 0.13 meV per atom in nine of ten, but about one magnetic run in fifty ended in another state."}, "notes": ["A learned potential took the relaxation's first steps, and DFT finished it. No distortion of lower symmetry was looked for, except any that an order of spins or orbitals brings, so the crystal may be unstable against one.", "The values with spin–orbit coupling rest on a further run, with no atom moved and the spins started along c. All the others leave it out. In our tests on six compounds, our DFT code and VASP differed by 0.01 eV per atom on average in the coupling's effect on the formation energy.", "The hull is built from a list of measured and predicted phases of these elements, in the same method. Most of those were relaxed by a learned potential and then loosely by DFT, which in a few left the potential's cell as it was.", "In our tests the cohesive energies of 22 transition metals missed by 0.4 eV per atom on average, and a compound carries its elements' errors in proportion.", "The states at the Fermi level are averaged over about 0.1 eV.", "The formation energy is relative to hcp Hf, ω-Ti (lower in r²SCAN than its usual form) and hcp Ru.", "Our list of phases has no other structure of this formula, so none was compared.", "r²SCAN can give a metal moments that are too large, or that the real one lacks, and can choose the wrong order."], "values": {"formation_energy_eV_per_atom": -0.382, "energy_above_hull_meV_per_atom": 57, "cohesive_energy_eV_per_atom": 6.31, "band_gap_eV": 0.0, "states_at_fermi_level_per_eV_per_atom": 0.94, "unenhanced_sommerfeld_coefficient_mJ_per_K2_per_mol_of_atoms": 2.22, "density_g_per_cm3": 11.39, "volume_Å3_per_atom": 18.44, "magnetic_order": "antiferromagnetic", "kind_of_order_is_decided_in_this_method": true, "net_moment_μB_per_formula_unit": 0.0, "formation_energy_with_spin_orbit_eV_per_atom": -0.393, "band_gap_with_spin_orbit_eV": 0.0, "states_at_fermi_level_with_spin_orbit_per_eV_per_atom": 0.92, "dimensions_of_bonding": 3, "is_polar": false, "nearest_neighbours_Å": {"Hf–Ru": 2.81, "Hf–Ti": 2.97}, "neighbours": {"Hf": "4 Ru at 2.81 Å, 4 Ti at 2.97 Å and 6 Hf (1 at 3.21, 4 at 3.26 and 1 at 3.75 Å)", "Ti": "8 Hf at 2.97 Å and 4 Ti at 3.26 Å", "Ru": "8 Hf at 2.81 Å and 4 Ru at 3.26 Å"}, "shortest_distances_of_other_pairs_Å": {"Ti–Ru": 3.48}, "lowest_mixture_of_other_formulas": [{"formula": "HfRu", "space_group": "Pm-3m", "share_of_atoms": 0.5, "formation_energy_eV_per_atom": -0.864, "structure_is_from": "the Materials Project"}, {"formula": "HfTi2", "space_group": "P6/mmm", "share_of_atoms": 0.375, "formation_energy_eV_per_atom": -0.017, "structure_is_from": "OQMD"}, {"formula": "Hf", "share_of_atoms": 0.125}], "energy_above_that_mixture_meV_per_atom": 57}, "structure": {"cell": {"a": 3.257, "c": 6.954}, "sites": [["Hf", "2g", 0, 0, 0.2695], ["Ti", "1c", 0.5, 0.5, 0], ["Ru", "1d", 0.5, 0.5, 0.5]], "relaxed_in": "r²SCAN", "before_relaxation": {"source": "a calculated one from the Alexandria database", "space_group": "P4/mmm", "cell": {"a": 3.235, "c": 7.047}, "sites": [["Hf", "2g", 0, 0, 0.2704], ["Ti", "1c", 0.5, 0.5, 0], ["Ru", "1d", 0.5, 0.5, 0.5]]}}, "run_times": {"relaxation_and_ground_state": ["The learned potential PET-MAD, first guess at the structure, which DFT may not use (4 atoms): 11 s on 4 vCPUs (AMD EPYC).", "Our DFT code, r²SCAN single point, 16 runs: from 4 s (4 atoms, 432 k-points, light settings) to 37 s (8 atoms, 640 k-points, spin-polarised) on 4 vCPUs, summing to 3.4 min.", "Our DFT code, r²SCAN single point (8 atoms, 800 k-points, spin-polarised): 19 s on 16 vCPUs (AMD EPYC).", "Our DFT code, r²SCAN relaxation, 2 runs (4 atoms, 512 k-points, 5 steps): 8 to 11 s each on 4 vCPUs.", "Our DFT code, r²SCAN relaxation, 3 runs: from 8 s to 13 s (both of those: 8 atoms, 256 k-points, spin-polarised, 5 steps) on 16 vCPUs, summing to 33 s.", "Our DFT code, r²SCAN single point with band energies (8 atoms, 800 k-points, bands at 153 k-points, spin-polarised): 21 s on 16 vCPUs (AMD EPYC).", "Our DFT code, r²SCAN single point with density of states (8 atoms, 147 k-points, 1,176-point k-mesh for the density of states, spin-polarised): 13 s on 16 vCPUs (Intel Xeon).", "Our DFT code, r²SCAN+SOC single point with density of states (8 atoms, 147 k-points, 1,176-point k-mesh for the density of states): 28 s on 16 vCPUs (AMD EPYC).", "Together these used 46 vCPU-minutes."]}}